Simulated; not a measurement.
{"material": "amorphous Ga₇₀Ge₃₀ oxide", "nominal_atomic_percent": {"Ga": 26.42, "Ge": 11.32, "O": 62.26}, "how_its_cells_were_made": "The learned potential PET-MAD-S 1.6 cooled 6 melts of about 98 atoms (starting temperature 3000 to 3800 K) at 66 to 83 K/ps, with its pressure corrected to DFT's, to 45% of their starting temperature, and then to 300 K in a few ps. VASP, in r²SCAN+rVV10 without spin, then relaxed each glass's atoms and volume at 0 K. Springs kept the hot anions from pairing. So fast a quench leaves more disorder than a real glass has, and the composition may really crystallise or unmix.", "cell": "Number 1 of 6. One cell's values scatter about the glass's.", "atoms_in_the_cell": {"Ga": 26, "Ge": 11, "O": 61}, "structure": {"method": "A learned potential's quench, last relaxed in r²SCAN+rVV10 by our DFT code.", "cubic_cell_side_angstrom": 10.851, "positions_angstrom": {"Ga": [[0.8, 3.11, 1.37], [2.98, 7.45, 9.02], [5.68, 5.43, 1.16], [3.88, 2.98, 1.1], [0.84, 5.01, 9.53], [8.27, 5.11, 9.54], [4.17, 5.08, 9.09], [0.33, 10.75, 0.33], [8.82, 4.84, 1.63], [8.68, 10.47, 5.29], [2.7, 5.99, 1.03], [6.49, 4.1, 6.93], [8.43, 4.87, 4.94], [10.02, 2.18, 8.91], [6.75, 9.27, 3.1], [6.35, 7.32, 8.12], [4.08, 0.26, 3.18], [2.1, 1.87, 9.7], [9.4, 9.41, 2.01], [3.42, 9.12, 1.01], [2.66, 1.43, 6.1], [9.67, 2.51, 6.02], [10.2, 7.17, 10.76], [10.79, 1.01, 3.45], [8.67, 2.19, 0.28], [5.2, 10.16, 9.62]], "Ge": [[1.71, 8.88, 3.11], [3.26, 6.16, 3.84], [4.81, 2.08, 8.39], [6.82, 2.84, 2.71], [0.76, 9.6, 5.57], [7.11, 8.09, 0.11], [10.28, 6.66, 3.31], [2.09, 9.89, 8.29], [5.88, 1.06, 5.29], [5.91, 7.0, 5.15], [0.98, 3.91, 4.41]], "O": [[3.13, 1.68, 7.88], [9.89, 3.51, 0.97], [10.16, 0.24, 1.94], [7.99, 4.17, 3.16], [5.86, 7.22, 0.88], [3.52, 9.34, 2.96], [1.65, 8.27, 4.9], [1.84, 10.56, 6.66], [5.86, 0.85, 8.99], [8.47, 9.6, 3.68], [6.52, 5.33, 5.42], [9.73, 0.96, 10.28], [2.5, 4.78, 4.62], [8.14, 3.58, 6.31], [0.68, 2.64, 3.13], [5.87, 10.79, 3.59], [10.03, 5.71, 9.32], [10.14, 1.44, 7.34], [4.06, 0.74, 5.11], [9.43, 1.25, 4.66], [9.08, 6.53, 4.56], [1.38, 2.51, 5.55], [3.56, 1.7, 2.34], [9.41, 6.57, 1.72], [3.83, 2.39, 10.13], [6.44, 8.0, 6.46], [4.15, 6.86, 5.15], [1.12, 10.57, 4.07], [7.59, 1.73, 1.63], [1.4, 0.1, 9.46], [10.02, 9.55, 6.15], [8.35, 7.17, 10.18], [2.17, 7.1, 2.72], [0.79, 3.17, 9.25], [1.47, 8.27, 8.33], [0.93, 6.12, 0.21], [5.54, 3.62, 1.8], [8.52, 3.18, 9.48], [4.17, 5.73, 2.41], [10.19, 9.0, 0.3], [3.17, 7.58, 0.03], [10.74, 8.35, 3.02], [4.62, 6.75, 8.44], [1.32, 1.57, 0.55], [10.28, 4.09, 5.28], [5.56, 2.28, 6.67], [2.32, 4.08, 1.2], [0.33, 5.17, 3.13], [1.66, 9.64, 1.39], [7.11, 0.11, 6.05], [4.77, 10.16, 0.52], [2.41, 5.57, 8.76], [6.31, 2.46, 4.29], [4.27, 5.02, 0.03], [7.14, 5.61, 8.16], [7.43, 4.87, 0.42], [5.26, 3.83, 8.39], [7.58, 9.25, 1.35], [6.35, 7.58, 3.59], [3.76, 9.46, 8.65], [6.45, 8.75, 9.41]]}}, "density": {"method": "The volume that VASP's r²SCAN+rVV10 gave after the learned potential's quench.", "known_error": "It was 4% from the measured density (root mean square) in 45 oxide glasses and dense films.", "g_per_cm3": 4.66}, "thermal_conductivity": {"method": "Calculated by the harmonic theory of Allen and Feldman, in r²SCAN+rVV10 without spin, by our plane-wave PAW DFT code. That relaxed the cell's atoms again at its volume, to 0.003 eV/Å, and found its force constants by perturbation theory, at 500 eV and Γ. They were interpolated to 4×4×4 wavevectors, with the long-ranged forces of the Born charges. A mode's diffusivity sums its couplings to the others by the heat flux, and we gave that sum's delta function a Gaussian's standard deviation of 1.1 meV, which is four spacings of the lower half of the modes. The modes have Bose–Einstein statistics, and the structure is frozen at every temperature. Anharmonicity, the long free paths of sound waves, any electrons' heat and a film's interfaces are left out.", "known_error": "It usually reads low, and it failed its check on films. For about 55 bulk oxide glasses at room temperature, it gave a median 0.8 of the measured value, and 0.65 to 1.1 for eight in ten. About a quarter of those were measured as diffusivities, which we multiplied by our own heat capacities. For 19 oxide and nitride films the median was 0.8 too, but that range was 0.5 to 1.6, and it predicted the changes between one laboratory's films no better than assuming none. In–Zn and In–Ga–Zn oxides read 0.45 to 0.75, and no oxide of Hf or Zr could be checked. Other temperatures are nearly unchecked, and the cold values can be much lower still, as Si₃N₄'s was at 100 K.", "at_300_k_w_per_m_k": 0.704, "along_x_y_and_z_at_300_k_w_per_m_k": [0.734, 0.726, 0.651], "by_temperature_w_per_m_k": {"100 K": 0.393, "150 K": 0.521, "200 K": 0.604, "250 K": 0.662, "300 K": 0.704, "400 K": 0.756, "500 K": 0.786, "600 K": 0.805}}, "dielectric_response": {"method": "Perturbation theory in r²SCAN+rVV10 by our DFT code, on a shifted 2×2×2 mesh, with the ions' part from the harmonic modes at Γ. One soft mode can dominate that part in a cell.", "known_error": "These weren't themselves checked against measurements. In 356 oxide cells both constants were a median 2% above those of a method in VASP, whose static constant erred by about 25% against measured oxides. That one was 1.6 to 1.8 times too high for five of nine films with much La or Zr, and only 0.4 to 0.6 of the four highest measured constants, those of Nb₂O₅, SrTa₂O₆, LaLuO₃ and a bismuth borate.", "electronic_dielectric_constant": 3.23, "static_dielectric_constant": 8.65, "mean_born_charges_e": {"Ga": 2.89, "Ge": 3.43, "O": -1.85}}, "run_times": ["r²SCAN+rVV10 relaxation, perturbation theory with a field and Allen–Feldman sums in our DFT code (98 atoms): 665 s on 16 vCPUs (AMD EPYC)."]}